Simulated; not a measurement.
{"formula": "La17Al4Ge9N33", "space_group": "F-43m", "property": "relaxed structure and formation energy", "method": {"name": "r²SCAN", "program": "dft", "known_error": "On compounds other than oxides and halides in our tests, it missed measured formation enthalpies by 0.06 eV per atom and volumes by 1.6% on average. Its competing phases and elements may have used any of our builds. Put on one zero, their energies agreed within 0.13 meV per atom in nine of ten, but about one magnetic run in fifty ended in another state."}, "notes": ["A learned potential took the relaxation's first steps, and DFT finished it. No distortion of lower symmetry was looked for, except any that an order of spins or orbitals brings, so the crystal may be unstable against one.", "The hull is built from a list of measured and predicted phases of these elements, in the same method. Most of those were relaxed by a learned potential and then loosely by DFT, which in a few left the potential's cell as it was.", "A label such as La1 counts that element's sites, in the structure's order.", "The formation energy is relative to double hcp La, fcc Al, diamond Ge and N₂ molecules.", "Our list of phases has no other structure of this formula, so none was compared.", "The gap in r²SCAN is typically 20 to 30% too narrow, by our tests."], "values": {"formation_energy_eV_per_atom": -1.178, "energy_above_hull_meV_per_atom": 0, "cohesive_energy_eV_per_atom": 5.53, "band_gap_eV": 2.3, "gap_is_direct": true, "least_direct_gap_eV": 2.3, "density_g_per_cm3": 6.2, "volume_Å3_per_atom": 15.23, "magnetic_order": "none", "dimensions_of_bonding": 3, "is_polar": false, "nearest_neighbours_Å": {"Ge–N": 1.8, "Al–N": 1.88, "La–N": 2.46}, "neighbours": {"La1": "12 N at 3.09 Å, 4 Ge at 3.13 Å and 6 La at 3.79 Å [LaN₁₂ cuboctahedron]", "La2": "6 N (3 at 2.46 and 3 at 2.66 Å), 3 Ge at 3.63 Å and 9 La (3 at 3.75, 3 at 3.82 and 3 at 3.84 Å)", "La3": "8 N (4 at 2.71 and 4 at 2.87 Å), 4 Ge (2 at 3.23 and 2 at 3.39 Å), 2 Al at 3.32 Å and 7 La (1 at 3.79, 2 at 3.82 and 4 at 3.97 Å) [LaN₈ cube]", "La4": "6 N (2 at 2.53, 2 at 2.54 and 2 at 2.65 Å), 3 Ge (2 at 3.19 and 1 at 3.25 Å), 6 La (2 at 3.75 and 4 at 3.97 Å) and 2 Al at 3.99 Å [2 more Ge at 3.88 Å]", "Al": "4 N (3 at 1.88 and 1 at 1.93 Å), 3 Ge at 3.07 Å, 3 Al at 3.15 Å and 3 La at 3.32 Å [AlN₄ tetrahedron]", "Ge1": "4 N at 1.80 Å and 6 La at 3.25 Å [GeN₄ tetrahedron]", "Ge2": "4 N (3 at 1.84 and 1 at 1.86 Å) and 7 La (1 at 3.13, 3 at 3.19 and 3 at 3.23 Å) [GeN₄ tetrahedron]", "Ge3": "4 N (1 at 1.82 and 3 at 1.88 Å) [GeN₄ tetrahedron]", "N1": "4 Al at 1.93 Å", "N2": "2 Ge at 1.80 and 1.86 Å (180° apart) and 3 La at 2.65 Å", "N3": "1 Ge at 1.82 Å and 3 La at 2.46 Å", "N4": "1 Ge at 1.84 Å and 5 La (4 at 2.53 to 2.71 and 1 at 3.09 Å)", "N5": "1 Al at 1.88 Å, 1 Ge at 1.88 Å (Al–N–Ge 110°) and 3 La (1 at 2.54 and 2 at 2.87 Å)"}, "shortest_distances_of_other_pairs_Å": {"Ge–Ge": 3.65}, "lowest_mixture_of_other_formulas": [{"formula": "La5Ge3N9", "space_group": "Aea2", "share_of_atoms": 0.809, "formation_energy_eV_per_atom": -1.076, "structure_is_by_analogy": true}, {"formula": "AlN", "space_group": "P6_3mc", "share_of_atoms": 0.095, "formation_energy_eV_per_atom": -1.631, "structure_is_from": "the Materials Project"}, {"formula": "La2AlN3", "space_group": "C2/c", "share_of_atoms": 0.095, "formation_energy_eV_per_atom": -1.583, "structure_is_by_analogy": true}], "energy_above_that_mixture_meV_per_atom": -1}, "structure": {"cell": {"a": 15.658}, "sites": [["La", "4a", 0, 0, 0], ["La", "16e", 0.8366, 0.8366, 0.8366], ["La", "24f", 0.2419, 0, 0], ["La", "24g", 0.0428, 0.25, 0.25], ["Al", "16e", 0.4289, 0.4289, 0.4289], ["Ge", "4c", 0.25, 0.25, 0.25], ["Ge", "16e", 0.1153, 0.1153, 0.1153], ["Ge", "16e", 0.6149, 0.6149, 0.6149], ["N", "4b", 0.5, 0.5, 0.5], ["N", "16e", 0.1838, 0.1838, 0.1838], ["N", "16e", 0.682, 0.682, 0.682], ["N", "48h", 0.1393, 0.1393, 0.0029], ["N", "48h", 0.1394, 0.1394, 0.5]], "relaxed_in": "r²SCAN", "before_relaxation": {"source": "a guess, made by putting other elements into another crystal's structure, and relaxing or resizing it with learned potentials", "space_group": "F-43m", "cell": {"a": 15.641}, "sites": [["La", "4a", 0, 0, 0], ["La", "16e", 0.8361, 0.8361, 0.8361], ["La", "24f", 0.2418, 0, 0], ["La", "24g", 0.0448, 0.25, 0.25], ["Al", "16e", 0.4291, 0.4291, 0.4291], ["Ge", "4c", 0.25, 0.25, 0.25], ["Ge", "16e", 0.1149, 0.1149, 0.1149], ["Ge", "16e", 0.6149, 0.6149, 0.6149], ["N", "4b", 0.5, 0.5, 0.5], ["N", "16e", 0.1837, 0.1837, 0.1837], ["N", "16e", 0.6821, 0.6821, 0.6821], ["N", "48h", 0.1394, 0.1394, 0.0027], ["N", "48h", 0.1393, 0.1393, 0.5001]]}}, "notes_on_the_results": {"notes": ["Through its 6 to 12 N, each La shares faces with 0 to 10 La and 0 to 4 Ge, edges with 0 to 6 La, 0 to 2 Al and 0 to 4 Ge, and corners with 3 to 12 La, 0 to 2 Al and 0 to 6 Ge. Through its 4 N, Al shares edges with 3 La, and corners with 3 La, 3 Al (Al–N–Al 109°) and 3 Ge. Through its 4 N, Ge1 shares edges with 6 La, and corners with 4 Ge (Ge–N–Ge 180°). Through its 4 N, Ge2 shares a face with 1 La, edges with 6 La, and corners with 3 La and 1 Ge (Ge–N–Ge 180°). Through its 4 N, Ge3 shares edges with 3 La, and corners with 6 La and 3 Al.", "The relaxed crystal is itself among the listed phases, one built by analogy with a form of La₁₇Al₄Si₉N₃₃.", "No moments survive from a start with parallel spins.", "The band gap is direct, at Γ."]}, "run_times": {"relaxation_and_ground_state": ["The learned potential PET-MAD, first guess at the structure, which DFT may not use (63 atoms): 21 s on 4 vCPUs (AMD EPYC).", "r²SCAN single point (63 atoms, 2×2×2 k-mesh, spin-polarised): 40 s on 4 vCPUs (AMD EPYC).", "r²SCAN single point (63 atoms, 4×4×4 k-mesh): 24 s on 16 vCPUs (AMD EPYC).", "r²SCAN relaxation (63 atoms, 2×2×2 k-mesh, 6 steps): 10 s on 16 vCPUs (AMD EPYC).", "r²SCAN single point with band energies, 2 runs (63 atoms, 2×2×2 k-mesh, bands at 8 k-points): 22 to 23 s each on 16 vCPUs (AMD EPYC).", "r²SCAN single point with band energies (63 atoms, 2×2×2 k-mesh, bands at 2 k-points): 31 s on 4 vCPUs (AMD EPYC).", "Together these used 27 vCPU-minutes."]}}